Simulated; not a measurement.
{"material": "Zn(0001) on V-ended V₃Si(001) (A15 structure)", "family": "metal films on silicides and a germanide", "design": {"metal": "Zn(0001)", "substrate": "V3Si(001):V"}, "interface": "Zn(0001) on V-ended V₃Si(001) (A15 structure)", "metal_structure": "hcp", "model": "A clean film on a clean face, at 0 K. It is strained to a common cell with at least six of its atoms to a layer, and never to a smaller one or a multiple of that, even where the two lattices match, so it usually meets the face at many different sites. The work of adhesion is the work to part them, or twice the metal's surface energy if that is less. The contact angle follows from it by the Young–Dupré equation.", "method": "r²SCAN+rVV10 with PAW at 450 eV, in the DFT code. The learned potential PET-MAD searched for the face's reconstruction and the film's placing, and DFT relaxed the lowest that it found, with the ceramic's lower half held and the film's outer layers rigid. There is no dipole correction. Each material's crystal and surface energy, and an insulator's band edges, were calculated once beforehand, and aren't among this design's timed runs.", "check_against_measurements": {"summary": "No measurement of wetting was found for these crystals, so the values are unchecked. On insulating oxides and halides, the same method's changes were 0.73 J/m² off, against 0.84 for predicting none.", "properties": {}}, "warnings": ["This face's ending names its highest atoms, or an ionic crystal's highest cation, which needn't make up its whole outer plane."], "caution": "Some of these results are doubtful; see the notes after them.", "work_of_adhesion_J_per_m2": 1.15, "work_to_part_J_per_m2": 2.84, "work_to_part_before_sides_relax_J_per_m2": 4.02, "work_to_part_by_PET_MAD_J_per_m2": 2.69, "given_back_as_sides_relax_J_per_m2": {"film": 1.1, "ceramic": 0.09}, "contact_angle_degrees": 0, "metal_surface_energy_J_per_m2": 0.58, "ceramic_surface_energy_mean_of_both_faces_J_per_m2": 2.97, "first_layer_above_highest_ceramic_atom_angstrom": 1.45, "first_layer_to_nearest_ceramic_atom": {"Zn–V": {"least_angstrom": 2.51, "mean_angstrom": 2.68, "film_atoms": 15, "film_atoms_near_the_least": 15, "near_means_within_angstrom": 0.35}, "Zn–Si": {"least_angstrom": 2.53, "mean_angstrom": 3.46, "film_atoms": 15, "film_atoms_near_the_least": 7, "near_means_within_angstrom": 0.35}}, "in_the_top_angstrom_of_a_cell_of_the_bare_face": "1 V", "area_angstrom2": 87.2, "film_principal_strains": [0.0089, -0.0292], "angle_as_laid_between_film_shortest_in_plane_bond_and_face_shortest_repeat_degrees": 14.0, "k_mesh": [3, 3, 1], "crystals": ["V₃Si is indexed in Pm-3n, with a = 4.668 Å, as DFT relaxed it. It started from the Crystallography Open Database's entry 2300555, which PET-MAD relaxed first."], "structure_relaxed_by_PET_MAD": {"cell_angstrom": [[9.337, 0.0, 0.0], [0.0, 9.337, 0.0], [0.0, 0.0, 28.506]], "elements": ["V", "V", "V", "V", "V", "V", "V", "V", "Si", "Si", "Si", "Si", "V", "V", "V", "V", "V", "V", "V", "V", "V", "V", "V", "V", "Si", "Si", "Si", "Si", "V", "V", "V", "V", "V", "V", "V", "V", "V", "V", "V", "V", "Si", "Si", "Si", "Si", "V", "V", "V", "V", "V", "V", "V", "V", "V", "V", "V", "V", "Si", "Si", "Si", "Si", "V", "V", "V", "V", "Zn", "Zn", "Zn", "Zn", "Zn", "Zn", "Zn", "Zn", "Zn", "Zn", "Zn", "Zn", "Zn", "Zn", "Zn", "Zn", "Zn", "Zn", "Zn", "Zn", "Zn", "Zn", "Zn", "Zn", "Zn", "Zn", "Zn", "Zn", "Zn", "Zn", "Zn", "Zn", "Zn", "Zn", "Zn", "Zn", "Zn", "Zn", "Zn", "Zn", "Zn", "Zn", "Zn", "Zn", "Zn", "Zn", "Zn", "Zn", "Zn", "Zn", "Zn", "Zn", "Zn", "Zn", "Zn", "Zn", "Zn", "Zn", "Zn", "Zn"], "positions_angstrom": [[2.333, 3.515, 5.627], [2.333, 8.184, 5.627], [7.002, 3.515, 5.627], [7.002, 8.184, 5.627], [2.333, 1.152, 5.628], [2.333, 5.821, 5.628], [7.002, 1.152, 5.628], [7.002, 5.821, 5.628], [9.336, 0.0, 5.5], [9.336, 4.668, 5.5], [4.667, 0.0, 5.5], [4.667, 4.668, 5.5], [9.336, 2.334, 6.493], [9.336, 7.003, 6.493], [4.667, 2.334, 6.493], [4.667, 7.003, 6.493], [1.17, 9.337, 7.821], [1.17, 4.668, 7.821], [5.839, 9.337, 7.821], [5.839, 4.668, 7.821], [3.497, 9.336, 7.821], [3.497, 4.668, 7.821], [8.165, 9.336, 7.821], [8.165, 4.668, 7.821], [2.334, 2.334, 7.857], [2.334, 7.002, 7.857], [7.002, 2.334, 7.857], [7.002, 7.002, 7.857], [0.0, 2.334, 8.978], [0.0, 7.003, 8.978], [4.668, 2.334, 8.978], [4.668, 7.003, 8.978], [2.329, 3.503, 10.162], [2.329, 8.177, 10.152], [7.002, 3.505, 10.152], [7.002, 8.164, 10.168], [2.328, 1.167, 10.164], [2.33, 5.829, 10.152], [7.0, 1.16, 10.154], [7.002, 5.831, 10.15], [-0.005, 0.003, 10.157], [-0.002, 4.666, 10.16], [4.664, 0.003, 10.153], [4.664, 4.664, 10.154], [9.33, 2.333, 11.412], [9.336, 7.008, 11.402], [4.669, 2.332, 11.406], [4.667, 7.005, 11.392], [1.127, 9.34, 12.475], [1.115, 4.676, 12.507], [5.817, 9.322, 12.458], [5.795, 4.672, 12.474], [3.536, 0.009, 12.481], [3.54, 4.669, 12.487], [8.198, -0.005, 12.484], [8.206, 4.667, 12.486], [2.328, 2.338, 12.442], [2.328, 7.003, 12.425], [7.001, 2.338, 12.436], [7.006, 6.971, 12.471], [-0.024, 2.369, 13.739], [0.011, 6.967, 13.696], [4.706, 2.357, 13.714], [4.649, 7.004, 13.649], [7.005, 3.691, 14.796], [9.008, 6.975, 16.209], [6.978, 7.941, 14.791], [7.033, 10.498, 14.733], [11.661, 5.848, 14.826], [9.302, 9.32, 15.002], [9.878, 11.587, 16.208], [9.331, 4.686, 15.042], [14.009, 4.708, 14.998], [11.642, 8.17, 14.719], [11.725, 10.508, 14.735], [11.709, 3.505, 14.732], [13.827, 7.058, 16.175], [14.054, 9.333, 14.953], [14.448, 11.631, 16.211], [8.232, 3.816, 17.373], [10.171, 5.657, 18.147], [9.532, 8.206, 18.369], [8.852, 10.651, 18.326], [12.539, 4.974, 17.376], [12.027, 7.537, 18.156], [11.382, 10.02, 17.708], [10.767, 12.56, 18.378], [15.12, 4.514, 17.49], [14.555, 6.921, 18.506], [13.884, 9.409, 17.769], [13.246, 11.959, 18.408], [7.633, 6.219, 18.294], [7.094, 8.778, 17.376], [15.779, 11.281, 18.368], [7.213, 4.835, 20.636], [9.08, 6.702, 20.636], [8.458, 9.192, 20.636], [7.835, 11.682, 20.636], [11.57, 6.08, 20.636], [10.947, 8.57, 20.636], [10.325, 11.06, 20.636], [9.702, 4.213, 20.636], [14.06, 5.458, 20.636], [13.437, 7.947, 20.636], [12.815, 10.437, 20.636], [12.192, 3.59, 20.636], [15.927, 7.325, 20.636], [15.304, 9.815, 20.636], [14.682, 12.305, 20.636], [8.25, 3.798, 23.006], [10.117, 5.665, 23.006], [9.495, 8.155, 23.006], [8.872, 10.645, 23.006], [12.607, 5.043, 23.006], [11.985, 7.532, 23.006], [11.362, 10.022, 23.006], [10.74, 12.512, 23.006], [15.097, 4.42, 23.006], [14.474, 6.91, 23.006], [13.852, 9.4, 23.006], [13.23, 11.89, 23.006], [7.628, 6.288, 23.006], [7.005, 8.777, 23.006], [15.719, 11.267, 23.006]]}, "structure_relaxed_by_DFT": {"cell_angstrom": [[9.337, 0.0, 0.0], [0.0, 9.337, 0.0], [0.0, 0.0, 28.506]], "elements": ["V", "V", "V", "V", "V", "V", "V", "V", "Si", "Si", "Si", "Si", "V", "V", "V", "V", "V", "V", "V", "V", "V", "V", "V", "V", "Si", "Si", "Si", "Si", "V", "V", "V", "V", "V", "V", "V", "V", "V", "V", "V", "V", "Si", "Si", "Si", "Si", "V", "V", "V", "V", "V", "V", "V", "V", "V", "V", "V", "V", "Si", "Si", "Si", "Si", "V", "V", "V", "V", "Zn", "Zn", "Zn", "Zn", "Zn", "Zn", "Zn", "Zn", "Zn", "Zn", "Zn", "Zn", "Zn", "Zn", "Zn", "Zn", "Zn", "Zn", "Zn", "Zn", "Zn", "Zn", "Zn", "Zn", "Zn", "Zn", "Zn", "Zn", "Zn", "Zn", "Zn", "Zn", "Zn", "Zn", "Zn", "Zn", "Zn", "Zn", "Zn", "Zn", "Zn", "Zn", "Zn", "Zn", "Zn", "Zn", "Zn", "Zn", "Zn", "Zn", "Zn", "Zn", "Zn", "Zn", "Zn", "Zn", "Zn", "Zn", "Zn", "Zn"], "positions_angstrom": [[2.333, 3.515, 5.627], [2.333, 8.184, 5.627], [7.002, 3.515, 5.627], [7.002, 8.184, 5.627], [2.333, 1.152, 5.628], [2.333, 5.821, 5.628], [7.002, 1.152, 5.628], [7.002, 5.821, 5.628], [9.336, 0.0, 5.5], [9.336, 4.668, 5.5], [4.667, 0.0, 5.5], [4.667, 4.668, 5.5], [9.336, 2.334, 6.493], [9.336, 7.003, 6.493], [4.667, 2.334, 6.493], [4.667, 7.003, 6.493], [1.17, 9.337, 7.821], [1.17, 4.668, 7.821], [5.839, 9.337, 7.821], [5.839, 4.668, 7.821], [3.497, 9.336, 7.821], [3.497, 4.668, 7.821], [8.165, 9.336, 7.821], [8.165, 4.668, 7.821], [2.334, 2.334, 7.857], [2.334, 7.002, 7.857], [7.002, 2.334, 7.857], [7.002, 7.002, 7.857], [0.0, 2.334, 8.978], [0.0, 7.003, 8.978], [4.668, 2.334, 8.978], [4.668, 7.003, 8.978], [2.329, 3.493, 10.149], [2.33, 8.17, 10.137], [7.005, 3.492, 10.144], [7.005, 8.156, 10.15], [2.329, 1.176, 10.146], [2.331, 5.834, 10.137], [7.004, 1.171, 10.14], [7.007, 5.838, 10.132], [-0.002, 0.005, 10.148], [0.001, 4.664, 10.149], [4.668, 0.003, 10.144], [4.669, 4.662, 10.142], [9.329, 2.338, 11.39], [9.333, 7.004, 11.363], [4.678, 2.328, 11.372], [4.664, 7.004, 11.352], [1.107, 9.335, 12.495], [1.101, 4.679, 12.515], [5.81, 9.317, 12.474], [5.786, 4.664, 12.485], [3.544, -0.007, 12.49], [3.547, 4.663, 12.484], [8.209, -0.014, 12.487], [8.207, 4.658, 12.477], [2.333, 2.334, 12.426], [2.326, 7.0, 12.408], [7.008, 2.325, 12.421], [7.004, 6.97, 12.435], [-0.033, 2.352, 13.749], [0.011, 6.976, 13.69], [4.718, 2.363, 13.684], [4.64, 7.003, 13.627], [6.986, 3.683, 14.818], [8.995, 6.969, 16.182], [6.962, 7.915, 14.779], [7.028, 10.498, 14.741], [11.625, 5.843, 14.805], [9.294, 9.316, 15.008], [9.894, 11.552, 16.205], [9.314, 4.677, 15.038], [13.984, 4.711, 14.994], [11.62, 8.164, 14.71], [11.752, 10.508, 14.716], [11.716, 3.5, 14.744], [13.713, 7.056, 16.145], [14.058, 9.323, 14.951], [14.316, 11.623, 16.176], [8.238, 3.804, 17.394], [10.172, 5.673, 18.13], [9.541, 8.211, 18.317], [8.816, 10.635, 18.292], [12.536, 4.978, 17.355], [12.024, 7.531, 18.154], [11.391, 10.066, 18.004], [10.746, 12.587, 18.343], [15.119, 4.505, 17.462], [14.574, 6.941, 18.443], [13.889, 9.432, 17.815], [13.235, 11.99, 18.397], [7.634, 6.216, 18.274], [7.073, 8.745, 17.472], [15.763, 11.297, 18.304], [7.227, 4.837, 20.6], [9.094, 6.704, 20.6], [8.472, 9.194, 20.6], [7.85, 11.684, 20.6], [11.584, 6.082, 20.6], [10.962, 8.572, 20.6], [10.339, 11.061, 20.6], [9.717, 4.214, 20.6], [14.074, 5.459, 20.6], [13.452, 7.949, 20.6], [12.829, 10.439, 20.6], [12.207, 3.592, 20.6], [15.942, 7.327, 20.6], [15.319, 9.816, 20.6], [14.696, 12.306, 20.6], [8.264, 3.799, 22.97], [10.132, 5.667, 22.97], [9.509, 8.157, 22.97], [8.887, 10.646, 22.97], [12.622, 5.044, 22.97], [11.999, 7.534, 22.97], [11.377, 10.024, 22.97], [10.754, 12.514, 22.97], [15.112, 4.422, 22.97], [14.489, 6.912, 22.97], [13.867, 9.402, 22.97], [13.244, 11.891, 22.97], [7.642, 6.289, 22.97], [7.02, 8.779, 22.97], [15.734, 11.269, 22.97]]}, "work_of_adhesion_is_capped": "The calculated work to part is larger than the metal's own work of cohesion, so the work of adhesion is the latter. The work to part is the interface's, and a margin of under about 0.1 J/m² doesn't settle which would break first.", "notes_on_the_results": {"warnings": ["The first layer's atoms have moved sideways against one another by 0.9 Å in rms, so that layer has turned or rearranged under the rest of the film, and the results are for that structure. In PET-MAD this placing takes 2.69 J/m² to part, against a median of 2.67 for all 16."]}, "run_times": ["search of a film's placings with PET-MAD (124 atoms): 278 s on 16 vCPUs (AMD EPYC).", "r²SCAN+rVV10 relaxation of a slab, 6 runs (60 to 124 atoms): 31 to 1,939 s each on 16 vCPUs (AMD EPYC, Intel Xeon)."]}